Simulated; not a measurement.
{"formula": "GaTaO4", "space_group": "Pna2_1", "property": "band gap under pressure", "method": {"name": "r²SCAN, from cells of slightly less and more volume with the shape and atoms relaxed, at 0 K", "program": "dft", "known_error": "In our tests of r²SCAN on nine mostly stiff crystals without moments, the gap's dE/d ln V was on average 1.0 eV from the measured one and its dE/dP 7 meV per GPa, though a soft crystal's error per GPa can be many times that."}, "notes": ["The slopes leave out spin–orbit coupling, which can change them.", "The remaining notes are on the crystal's structure and ground state.", "In a wide-gap oxide of Ti, V, Nb, Ta, Mo or W, the gap in r²SCAN is typically 0 to 15% below the measured edge of absorption, by our tests."], "caution": "The crystal's structure or ground state is in some doubt; see the notes after the results.", "structure": {"cell": {"a": 5.57, "b": 9.259, "c": 4.956}, "sites": [["Ga", "4a", 0.0677, 0.1208, 0], ["Ta", "4a", 0.0834, 0.6273, 0.0176], ["O", "4a", 0.1222, 0.2372, 0.3297], ["O", "4a", 0.1371, 0.5089, 0.675], ["O", "4a", 0.1389, 0.0131, 0.6716], ["O", "4a", 0.1463, 0.7412, 0.3314]], "relaxed_in": "r²SCAN", "starting_structure": "a calculated one from the Materials Project"}, "values": {"gap_slope_with_pressure_meV_per_GPa": 13.3, "gap_slope_with_log_volume_eV": -2.85, "least_direct_gap_slope_with_log_volume_eV": -3.02, "hydrostatic_bulk_modulus_GPa": 214}, "ground_state": {"method": "r²SCAN", "program": "dft", "energy_above_hull_meV_per_atom": 32, "band_gap_eV": 3.78, "band_gap_with_spin_orbit_eV": 3.72, "magnetic_order": "none"}, "notes_on_the_results": {"notes": ["With 2% less and more volume (steps of 0.02 in ln V), and the shape and atoms relaxed, the pressure changes by +4.43 and −4.12 GPa, which is a bulk modulus of 214 GPa. Each 1% of volume changes a by 0.44%, b by 0.28% and c by 0.29%.", "The r²SCAN gap changes by +58 meV when squeezed and by −56 meV when stretched, so dE/d ln V is −2.85 eV and dE/dP is 13.3 meV per GPa.", "The least direct gap changes by +62 meV when squeezed and by −58 meV when stretched, so its dE/d ln V is −3.02 eV and its dE/dP is 14.1 meV per GPa.", "The remaining notes are on the crystal's structure and ground state.", "The crystal lies 32 meV per atom above another structure of this formula, one built by analogy with a form of InTaO₄, in space group P2/c."]}, "run_times": {"this_property": ["r²SCAN relaxation in a fixed cell, 6 runs (24 atoms, 150 k-points): from 22 s (1 step) to 57 s (5 steps) on 16 vCPUs (Intel Xeon), summing to 3.8 min.", "r²SCAN single point with band energies, 3 runs (24 atoms, 36 k-points): from 11 s (bands at 38 k-points) to 19 s (bands at 62 k-points) on 16 vCPUs (Intel Xeon), summing to 49 s.", "Together these used 74 vCPU-minutes."]}}